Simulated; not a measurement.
{"formula": "KPr(CO3)2", "space_group": "C2/c", "property": "band gap", "method": {"name": "HSE06, without phonons or spin–orbit coupling", "program": "our DFT code"}, "notes": ["Real 4f levels can lie within the gap, and absorb light below it.", "Coordinates of k are in the reciprocal axes of the conventional cell.", "The remaining notes are on the crystal's structure and ground state.", "Pr is calculated as trivalent, with its 4f electrons held in the core, so their moment and levels are left out. Its PAW file is pslibrary's, regenerated with an added f projector that was set by agreement with VASP.", "Pr's filled 4f level can really lie above the anions' bands, and narrow the gap greatly. Pr₂O₃'s measured optical gap is 3.9 eV (quoted by Boust et al., arXiv:2110.00400), while in our test HSE06 gave 5.3 with Pr's 4f shell frozen."], "structure": {"cell": {"a": 8.665, "b": 9.88, "c": 7.1, "beta": 111.64}, "sites": [["K", "4e", 0, 0.1299, 0.25], ["Pr", "4e", 0, 0.602, 0.25], ["C", "8f", 0.2366, 0.3822, 0.2705], ["O", "8f", 0.0939, 0.3853, 0.1192], ["O", "8f", 0.1706, 0.2213, 0.699], ["O", "8f", 0.2248, 0.0148, 0.6114]], "relaxed_in": "r²SCAN", "starting_structure": "a calculated one from the Alexandria database"}, "values": {"band_gap_eV": 6.02, "gap_type": "direct", "valence_top_at": "zone-boundary point k = (0, 1, 0)", "conduction_bottom_at": "zone-boundary point k = (0, 1, 0)", "least_direct_gap_eV": 6.02}, "ground_state": {"method": "r²SCAN", "program": "our DFT code", "energy_above_hull_meV_per_atom": 0, "band_gap_eV": 4.77, "magnetic_order_without_4f_moments": "none"}, "notes_on_the_results": {"on_the_method": {"known_error": "In our tests on 19 crystals other than halides to which it gave over 6 eV, HSE06 missed the measured gap, mostly an edge of absorption, by 0.65 eV on average, and was usually too narrow."}}, "run_times": {"this_property": ["Our DFT code, HSE06 single point with band energies (20 atoms, 3×3×3 k-mesh, bands at 5 k-points): 2.5 min on 16 vCPUs (Intel Xeon)."]}}